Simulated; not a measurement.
{"formula": "Al2CTe", "space_group": "I-42d", "property": "large polarons", "method": {"name": "r²SCAN, by Fröhlich's model and Feynman's solution of it, from the band masses, the Born charges and the vibrations at Γ", "program": "dft", "known_error": "In our tests on six simple semiconductors and halides, the electrons' coupling lay within 20% of the value that follows from measurements in five (listed by Devreese, arXiv:cond-mat/0004497) and was half of it in CuCl (whose measured phonon we took from memory), and holes, edges of d or f bands and compounds of Pb, Bi or Po weren't tested."}, "notes": ["Spin–orbit coupling is left out. Where an edge is made of the levels of Te, other than s levels, it can change that carrier's mass severalfold, and the other values change with the mass.", "Masses are in electron masses, at the polar phonons' energy from each band edge, and α is the Fröhlich coupling. The model leaves out short-range forces, which can trap a carrier whatever its α.", "The remaining notes are on the crystal's structure and ground state.", "With spin–orbit coupling a gap in r²SCAN is usually too narrow, so it needn't be nearer the real one than the gap without."], "caution": "Some of these results are doubtful; see the notes after them.", "structure": {"cell": {"a": 5.453, "c": 10.042}, "sites": [["Al", "8d", 0.1352, 0.25, 0.125], ["C", "4a", 0, 0, 0], ["Te", "4b", 0, 0, 0.5]], "relaxed_in": "r²SCAN", "starting_structure": "a calculated one from the Alexandria database"}, "values": {"electron_frohlich_coupling": 0.348, "electron_polaron_binding_meV": 21, "electron_polaron_mass_m_e": 0.33, "hole_frohlich_coupling": 0.803, "hole_polaron_binding_meV": 49, "hole_polaron_mass_m_e": null, "mean_longitudinal_polar_phonon_meV": 60}, "ground_state": {"method": "r²SCAN", "program": "dft", "energy_above_hull_meV_per_atom": 103, "magnetic_order": "none"}, "notes_on_the_results": {"notes": ["ε∞ is 8.37 and ε₀ is 12.8, and 1/ε∞ − 1/ε₀, as a mean over directions, is 0.0406. The longitudinal polar modes that screen most lie between 29 and 95 meV. One mean stands for them only roughly.", "Electrons, at Γ: the conductivity mass is 0.31, and α uses ⟨√m⟩² = 0.31. Summed over the polar modes, α is 0.35, and with a mean phonon of 60 meV the length √(ħ/2mω) is 14.2 Å. The polaron is bound by 21.1 meV, and its mass is 0.33.", "Holes, at Γ: the conductivity mass is 0.79, and α uses ⟨√m⟩² = 1.6. Summed over the polar modes, α is 0.80, and with a mean phonon of 60 meV the length √(ħ/2mω) is 6.2 Å. The polaron is bound by 48.7 meV, and its mass is 0.98. With the band's anisotropy, the coupling adds to the polaron's mass, to first order, as α = 1.19 would in a round band. By direction and band, the masses run from about 0.23 to 11 or more, so one mass stands for them only roughly. Many carriers would lie further from the edge than the band was followed, so the conductivity mass and the polaron's mass are rough. The band is no ellipsoid, and by a rough estimate its warping could change the polaron's mass by over a fifth. So the polaron's mass counts as no value.", "Each band within 0.12 eV of an edge is calculated out to 0.4 Å⁻¹ from it, and interpolated smoothly between the calculated directions. The conductivity mass is from the carriers' mean squared speed in those bands, by Boltzmann's weights. Their kT is set to two fifths of the phonons' energy, so that a parabolic band's current would be carried at that energy.", "For the coupling and the range of masses, a band is taken as a parabola in each direction, which understates α and the polaron's mass where it flattens further out. Where it doesn't reach the phonons' energy, the parabola is fitted where it comes nearest to that, and is rough. In the coupling, a split-off band counts by its Boltzmann factor at 300 K, or is left out if it's over 0.04 eV away and flat in some direction. A polaron's mass is the conductivity mass times the factor that Feynman's whole solution gives for the ellipsoid that best fits its band.", "With so narrow a calculated gap, ε∞ and a light band's mass can be far off, and the polarons' values with them.", "The remaining notes are on the crystal's structure and ground state.", "Without spin–orbit coupling, a narrow gap in r²SCAN of a compound of Sb, Te, Hg or Tl can be too wide as well as too narrow."]}, "run_times": {"this_property": ["r²SCAN DFPT Γ-point phonons, permittivity and Born charges with their ground state (8 atoms, 147 k-points, 8×8×8 k-mesh for the density and further k-points of its own for the field's response): 32 s on 16 vCPUs (AMD EPYC).", "r²SCAN single point with band energies, 10 runs (8 atoms, 75 k-points): from 6 s (bands at 10 k-points) to 20 s (bands at 169 k-points) on 4 vCPUs, summing to 1.9 min.", "Together these used 16 vCPU-minutes."]}}